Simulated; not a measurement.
{"formula": "Ni3PdPt3", "space_group": "R-3", "property": "orbital make-up of the electronic states", "method": {"name": "r²SCAN, with Löwdin's projections of the states", "program": "our DFT code", "known_error": "In our tests on 61 crystals, our DFT code and VASP agreed within 0.05 eV on a centre and 1 point on a share nine times in ten, but another choice of orbitals often changes a share by 10 to 60% of itself, and typically moves a centre by 0.1 eV, or by 0.3 for an early metal's d and 0.7 for a metal's p."}, "notes": ["Our DFT code projects the states on free atoms' orbitals, made orthogonal by Löwdin's method, and our own script averages over energy, so counts and shares are approximate.", "A shell's centre is the mean energy of the middle 80% of its filled states, over all its element's atoms, and its marks are the means around their 10% and 90% points. Its count includes its share of the bonds, so a formally empty shell has one too.", "Energies are from the Fermi level, and states are counted down to −12 eV. A shell may have gaps between its marks, so its centre is a mean and needn't be a level. Weight in a distant band can pull a mark far out, and the centre too.", "Densities of states are of both spins, and are converged to about 5%, except beside narrow peaks and in dips. Those at the Fermi level are averaged over about 0.1 eV, so beside a steep edge they take in its tail.", "The rest of the states lies in shells that aren't named, such as most elements' outer s, or in no orbital, as between the atoms. Most metals' empty p shells aren't projected on, so their neighbours' counts and shares take in part of that weight.", "These states are calculated without spin–orbit coupling, which would split Pt 5d.", "The remaining notes are on the crystal's structure and ground state.", "r²SCAN can give a metal moments that are too large, or that the real one lacks, and can choose the wrong order."], "values": {"filled_shells": {"Ni 3d": {"electrons_per_atom": 8.7, "centre_eV": -2.19, "lower_mark_eV": -4.3, "upper_mark_eV": -0.7}, "Pd 4d": {"electrons_per_atom": 9.3, "centre_eV": -3.15, "lower_mark_eV": -5.5, "upper_mark_eV": -0.8}, "Pt 5d": {"electrons_per_atom": 9.0, "centre_eV": -3.5, "lower_mark_eV": -5.9, "upper_mark_eV": -0.8}}, "states_at_the_fermi_level_per_eV_per_atom": 0.98, "mean_states_per_eV_per_atom_in_ranges_from_the_fermi_level": {"−1.5 to 0 eV": 1.58, "−0.3 to 0 eV": 1.02, "0 to 0.3 eV": 0.98, "0 to 1.5 eV": 0.61}, "shares_at_the_fermi_level_percent": {"Ni 3d": 52, "Pt 5d": 29, "Pd 4d": 10, "the rest": 8}, "states_at_the_fermi_level_per_eV_per_atom_of_its_element": {"Ni 3d": 1.19, "Pd 4d": 0.7, "Pt 5d": 0.67}}, "structure": {"cell": {"a": 7.084, "c": 13.008}, "sites": [["Ni", "18f", 0.0427, 0.2301, 0.4199], ["Pd", "6c", 0, 0, 0.2568], ["Pt", "18f", 0.035, 0.2449, 0.9167]], "relaxed_in": "r²SCAN", "starting_structure": "a calculated one from the Alexandria database"}, "ground_state": {"method": "r²SCAN", "program": "our DFT code", "energy_above_hull_meV_per_atom": 54, "magnetic_order": "ferromagnetic"}, "notes_on_the_results": {"notes": ["Within 1.5 eV of the Fermi level the density of states, per eV and atom and averaged over about 0.1 eV, is highest (2.09) at −1.30 eV. Within 1.5 eV of the Fermi level it is lowest (0.28) at +1.40 eV."]}, "run_times": {"this_property": ["Our DFT code, r²SCAN single point with density of states (14 atoms, 7×7×7 k-mesh, 12×12×12 k-mesh for the density of states, spin-polarised): 3.3 min on 16 vCPUs (Intel Xeon)."]}}